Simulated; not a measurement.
{"formula": "Na8Sn4O11", "space_group": "P1", "property": "electric field gradients and quadrupole couplings", "method": {"name": "r²SCAN", "program": "dft", "known_error": "In our tests on 74 crystals, 83 quadrupole couplings of various elements lay typically 10% from the measured ones, and within 25% four times in five, though small ones can be far off."}, "notes": ["The gradients are for atoms at rest. Vzz is the tensor's principal value of largest size. A coupling is the size of eQVzz/h, for the isotope's tabulated quadrupole moment Q (Stone, IAEA, INDC(NDS)-0833, 2021). A site's number counts its element's sites in the structure's order.", "Spin–orbit coupling is left out, which can move the gradients at and beside Sn. In our tests it moved some heavy elements' by next to nothing, and Bi's in Bi₂Se₃ by over half.", "The remaining notes are on the crystal's structure and ground state.", "The gap of an oxide of Zn, Cd, In or tetravalent Sn in r²SCAN is often half the real one."], "caution": "Some of these results are doubtful; see the notes after them.", "structure": {"cell": {"a": 5.508, "b": 5.779, "c": 9.652, "alpha": 106.75, "beta": 90.25, "gamma": 99.29}, "sites": [["Na", "1a", 0, 0, 0], ["Na", "1a", 0.0059, 0.0171, 0.3182], ["Na", "1a", 0.2583, 0.496, 0.2487], ["Na", "1a", 0.4916, 0.0051, 0.1729], ["Na", "1a", 0.5106, 0.0012, 0.8315], ["Na", "1a", 0.5272, 0.0142, 0.5033], ["Na", "1a", 0.7488, 0.4992, 0.7521], ["Na", "1a", 0.9852, 0.004, 0.681], ["Sn", "1a", 0.2447, 0.4941, 0.5858], ["Sn", "1a", 0.2524, 0.5033, 0.9191], ["Sn", "1a", 0.7514, 0.5026, 0.0867], ["Sn", "1a", 0.771, 0.514, 0.4242], ["O", "1a", 0.1054, 0.7169, 0.1061], ["O", "1a", 0.1504, 0.7131, 0.7901], ["O", "1a", 0.3464, 0.2894, 0.7159], ["O", "1a", 0.3993, 0.29, 0.0303], ["O", "1a", 0.4123, 0.2953, 0.4007], ["O", "1a", 0.5927, 0.7204, 0.6082], ["O", "1a", 0.604, 0.7136, 0.973], ["O", "1a", 0.6549, 0.7175, 0.2867], ["O", "1a", 0.851, 0.291, 0.2133], ["O", "1a", 0.8999, 0.2908, 0.9013], ["O", "1a", 0.9013, 0.2643, 0.5349]], "relaxed_in": "r²SCAN", "starting_structure": "a calculated one from the Open Quantum Materials Database"}, "values": {"sites": {"Na1": {"Vzz_1e21_V_per_m2": -1.71, "asymmetry": 0.21, "Vzz_axis": "at 13° to its shortest bond (to O)", "isotope": "23Na", "quadrupole_coupling_size_MHz": 4.3, "highest_NQR_line_MHz": 2.17}, "Na2": {"Vzz_1e21_V_per_m2": 1.31, "asymmetry": 0.9, "Vzz_axis": "at 87° to its shortest bond (to O)", "isotope": "23Na", "quadrupole_coupling_size_MHz": 3.29, "highest_NQR_line_MHz": 1.86}, "Na3": {"Vzz_1e21_V_per_m2": 1.37, "asymmetry": 0.56, "Vzz_axis": "at 29° to its shortest bond (to O)", "isotope": "23Na", "quadrupole_coupling_size_MHz": 3.44, "highest_NQR_line_MHz": 1.81}, "Na4": {"Vzz_1e21_V_per_m2": -1.17, "asymmetry": 0.71, "Vzz_axis": "at 40° to its shortest bond (to O)", "isotope": "23Na", "quadrupole_coupling_size_MHz": 2.93, "highest_NQR_line_MHz": 1.58}, "Na5": {"Vzz_1e21_V_per_m2": -1.26, "asymmetry": 0.77, "Vzz_axis": "at 31° to its shortest bond (to O)", "isotope": "23Na", "quadrupole_coupling_size_MHz": 3.16, "highest_NQR_line_MHz": 1.73}, "Na6": {"Vzz_1e21_V_per_m2": -1.93, "asymmetry": 0.24, "Vzz_axis": "towards a neighbouring O", "isotope": "23Na", "quadrupole_coupling_size_MHz": 4.84, "highest_NQR_line_MHz": 2.45}, "Na7": {"Vzz_1e21_V_per_m2": 0.68, "asymmetry": 0.75, "Vzz_axis": "at 68° to its shortest bond (to O)", "isotope": "23Na", "quadrupole_coupling_size_MHz": 1.7, "highest_NQR_line_MHz": 0.926}, "Na8": {"Vzz_1e21_V_per_m2": -1.02, "asymmetry": 0.8, "Vzz_axis": "at 21° to its shortest bond (to O)", "isotope": "23Na", "quadrupole_coupling_size_MHz": 2.58, "highest_NQR_line_MHz": 1.42}, "Sn1": {"Vzz_1e21_V_per_m2": 3.96, "asymmetry": 0.88}, "Sn2": {"Vzz_1e21_V_per_m2": 3.47, "asymmetry": 0.48}, "Sn3": {"Vzz_1e21_V_per_m2": 2.9, "asymmetry": 0.44}, "Sn4": {"Vzz_1e21_V_per_m2": -9.57, "asymmetry": 0.35}, "O1": {"Vzz_1e21_V_per_m2": -6.29, "asymmetry": 0.68, "isotope": "17O", "quadrupole_coupling_size_MHz": 3.89, "highest_NQR_line_MHz": 1.09}, "O2": {"Vzz_1e21_V_per_m2": -6.98, "asymmetry": 0.87, "isotope": "17O", "quadrupole_coupling_size_MHz": 4.32, "highest_NQR_line_MHz": 1.17}, "O3": {"Vzz_1e21_V_per_m2": -6.67, "asymmetry": 0.78, "isotope": "17O", "quadrupole_coupling_size_MHz": 4.13, "highest_NQR_line_MHz": 1.13}, "O4": {"Vzz_1e21_V_per_m2": -6.6, "asymmetry": 0.75, "isotope": "17O", "quadrupole_coupling_size_MHz": 4.09, "highest_NQR_line_MHz": 1.13}, "O5": {"Vzz_1e21_V_per_m2": -6.19, "asymmetry": 0.88, "isotope": "17O", "quadrupole_coupling_size_MHz": 3.83, "highest_NQR_line_MHz": 1.03}, "O6": {"Vzz_1e21_V_per_m2": 6.37, "asymmetry": 0.84, "isotope": "17O", "quadrupole_coupling_size_MHz": 3.94, "highest_NQR_line_MHz": 1.07}, "O7": {"Vzz_1e21_V_per_m2": -6.65, "asymmetry": 0.78, "isotope": "17O", "quadrupole_coupling_size_MHz": 4.12, "highest_NQR_line_MHz": 1.13}, "O8": {"Vzz_1e21_V_per_m2": -6.07, "asymmetry": 0.89, "isotope": "17O", "quadrupole_coupling_size_MHz": 3.76, "highest_NQR_line_MHz": 1.01}, "O9": {"Vzz_1e21_V_per_m2": -6.09, "asymmetry": 0.88, "isotope": "17O", "quadrupole_coupling_size_MHz": 3.77, "highest_NQR_line_MHz": 1.02}, "O10": {"Vzz_1e21_V_per_m2": -6.67, "asymmetry": 0.69, "isotope": "17O", "quadrupole_coupling_size_MHz": 4.13, "highest_NQR_line_MHz": 1.15}, "O11": {"Vzz_1e21_V_per_m2": 6.5, "asymmetry": 0.55, "isotope": "17O", "quadrupole_coupling_size_MHz": 4.02, "highest_NQR_line_MHz": 1.15}}}, "ground_state": {"method": "r²SCAN", "program": "dft", "energy_above_hull_meV_per_atom": 53, "magnetic_order": "none"}, "notes_on_the_results": {"notes": ["Where the asymmetry is near 1, Vzz's sign and axis say little."]}, "run_times": {"this_property": ["r²SCAN single point with electric field gradients (23 atoms, 144 k-points): 31 s on 16 vCPUs (Intel Xeon)."]}}